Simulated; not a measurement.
{"formula": "AmMoN3", "space_group": "C2/c", "property": "relaxed structure and formation energy", "method": {"name": "r²SCAN", "program": "dft", "known_error": "On compounds of Pa to Cm in our tests, with or without rVV10, it missed over 50 measured formation enthalpies by 0.07 to 0.08 eV per atom and 147 volumes by 2.2% on average."}, "notes": ["DFT took every step of the relaxation. No distortion of lower symmetry was looked for, except any that an order of spins or orbitals brings, so the crystal may be unstable against one.", "The values with spin–orbit coupling rest on a further run, with no atom moved and the spins started along c. All the others leave it out. With Pa to Cm we haven't tested the coupling's effect on the formation energy against measurement, and it can differ much between functionals and between programs.", "The hull is built from a list of measured and predicted phases of these elements, in the same method. Most of those were relaxed by a learned potential and then loosely by DFT, which in a few left the potential's cell as it was.", "In our tests the cohesive energies of 22 transition metals missed by 0.4 eV per atom on average, and a compound carries its elements' errors in proportion.", "In our tests the cohesive energies of Th to Cm missed by up to 1 eV per atom.", "The density takes Am's mass number as 243.", "The states at the Fermi level are averaged over about 0.1 eV.", "A label such as Am1 counts that element's sites, in the structure's order.", "The formation energy is relative to distorted double hcp Am (antiferromagnetic in r²SCAN, unlike the real metal), bcc Mo and N₂ molecules.", "Rough estimates, from structures that learned potentials relaxed, put some other structures of this formula higher, and DFT didn't calculate them.", "Nearly all the compounds of Am from which the hull is built are copies of like elements' compounds, so a missing competing phase is likelier than usual.", "A partly filled 5f shell has several states in r²SCAN, and a calculation can end in one that is up to 0.1 eV per atom above the lowest, with another gap and another ranking of the magnetic orders. In our tests, r²SCAN's volumes for metals with moments on americium ran from 4 to 15% too large. In our tests against measurement, r²SCAN bound trivalent americium too weakly, by about 0.8 eV for each Am atom, and tetravalent by 0.4. So it can make americium divalent where it really isn't.", "The moments on americium are the spins alone, without the orbital moment. In trivalent americium, the usual kind, the orbital moment cancels the spin, so americium may really have no moment.", "Americium has no stable isotope, so this crystal is radioactive.", "DFT can miss strong correlation in the 5f bands of americium, so the real states at the Fermi level may be quite different.", "r²SCAN can give a metal moments that are too large, or that the real one lacks, and can choose the wrong order."], "caution": "Some of these results are doubtful; see the notes after them.", "values": {"formation_energy_eV_per_atom": -0.873, "energy_above_hull_meV_per_atom": 0, "cohesive_energy_eV_per_atom": 5.33, "band_gap_eV": 0.0, "states_at_fermi_level_per_eV_per_atom": 0.39, "unenhanced_sommerfeld_coefficient_mJ_per_K2_per_mol_of_atoms": 0.93, "density_g_per_cm3": 8.32, "volume_Å3_per_atom": 15.22, "magnetic_order": "ferromagnetic", "kind_of_order_is_decided_in_this_method": true, "net_moment_μB_per_formula_unit": 6.0, "formation_energy_with_spin_orbit_eV_per_atom": -0.906, "band_gap_with_spin_orbit_eV": 0.0, "states_at_fermi_level_with_spin_orbit_per_eV_per_atom": 0.61, "dimensions_of_bonding": 3, "is_polar": false, "nearest_neighbours_Å": {"Mo–N": 1.78, "Am–N": 2.33}, "neighbours": {"Am1": "6 N (2 at 2.33, 2 at 2.37 and 2 at 2.43 Å) [AmN₆ octahedron, angles 77 to 102°]", "Am2": "8 N (4 at 2.44, 2 at 2.75 and 2 at 3.10 Å) and 2 Mo at 3.33 Å", "Mo": "4 N at 1.78 to 1.93 Å and 1 Am at 3.33 Å [MoN₄ tetrahedron, angles 101 to 112°]", "N1": "1 Mo at 1.85 Å and 3 Am (1 at 2.37, 1 at 2.43 and 1 at 2.44 Å)", "N2": "1 Mo at 1.78 Å and 2 Am at 2.33 and 2.44 Å", "N3": "2 Mo at 1.89 and 1.93 Å (139° apart) and 2 Am at 2.75 and 3.10 Å"}, "shortest_distances_of_other_pairs_Å": {"Mo–Mo": 3.58, "Am–Am": 3.58}, "lowest_mixture_of_other_formulas": [{"formula": "Am3Mo2N6", "space_group": "I4/mmm", "share_of_atoms": 0.733, "formation_energy_eV_per_atom": -1.059, "structure_is_by_analogy": true}, {"formula": "Mo5N6", "space_group": "P6_3/mcm", "share_of_atoms": 0.147, "formation_energy_eV_per_atom": -0.595, "structure_is_by_analogy": true}, {"formula": "N2", "space_group": "Pa-3", "share_of_atoms": 0.12, "formation_energy_eV_per_atom": -0.016, "structure_is_from": "the Materials Project"}], "energy_above_that_mixture_meV_per_atom": -8}, "structure": {"cell": {"a": 10.618, "b": 9.721, "c": 6.249, "beta": 109.35}, "sites": [["Am", "4e", 0, 0.0897, 0.25], ["Am", "4e", 0, 0.6971, 0.25], ["Mo", "8f", 0.206, 0.4106, 0.2498], ["N", "8f", 0.1104, 0.1058, 0.6471], ["N", "8f", 0.1311, 0.2499, 0.1433], ["N", "8f", 0.1447, 0.4786, 0.4881]], "relaxed_in": "r²SCAN", "before_relaxation": {"source": "a guess, made by putting other elements into another crystal's structure, with its cell estimated from like compounds, by learned potentials and a fit to DFT's volumes", "space_group": "C2/c", "cell": {"a": 11.051, "b": 9.654, "c": 6.325, "beta": 110.59}, "sites": [["Am", "4e", 0, 0.0901, 0.25], ["Am", "4e", 0, 0.6979, 0.25], ["Mo", "8f", 0.2106, 0.4108, 0.234], ["N", "8f", 0.1125, 0.1113, 0.6559], ["N", "8f", 0.1329, 0.2497, 0.1553], ["N", "8f", 0.1476, 0.4981, 0.4513]]}}, "notes_on_the_results": {"notes": ["Through its 6 N, Am1 shares edges with 5 Am, and corners with 6 Mo. Through its 8 N, Am2 shares edges with 5 Am and 4 Mo, and corners with 4 Mo. Through its 4 N, Mo shares edges with 2 Am, and corners with 5 Am and 2 Mo (Mo–N–Mo 139°).", "The relaxed crystal is itself among the listed phases, one built by analogy with a form of LaMoN₃.", "Spin–orbit coupling's change in the states at the Fermi level is so large that it may come from a sharp peak in the density of states, and is then unreliable."]}, "run_times": {"relaxation_and_ground_state": ["r²SCAN single point (20 atoms, 32 k-points, spin-polarised): 90 s on 4 vCPUs (Intel Xeon).", "r²SCAN single point, 28 runs (spin-polarised): from 29 s (20 atoms, 196 k-points, light settings) to 22 min (80 atoms, 80 k-points) on 16 vCPUs, summing to 93 min.", "r²SCAN single point (40 atoms, 80 k-points, spin-polarised, light settings): 3.6 min on 32 vCPUs (Intel Xeon).", "r²SCAN relaxation, 3 runs (spin-polarised): from 7.6 min (20 atoms, 120 k-points, 11 steps) to 37 min (80 atoms, 36 k-points, 8 steps) on 16 vCPUs (Intel Xeon), summing to 64 min.", "r²SCAN single point with band energies, 3 runs (20 atoms, 320 k-points, spin-polarised): from 89 s (bands at 52 k-points) to 3.4 min (bands at 221 k-points) on 16 vCPUs, summing to 8.1 min.", "r²SCAN single point with density of states (20 atoms, 75 k-points, 600-point k-mesh for the density of states, spin-polarised): 54 s on 16 vCPUs (AMD EPYC).", "r²SCAN+SOC single point with density of states (20 atoms, 75 k-points, 600-point k-mesh for the density of states): 15 min on 16 vCPUs (Intel Xeon).", "Together these used 50 vCPU-hours."]}}